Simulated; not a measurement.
{"formula": "AgVS2", "space_group": "P6_3/mmc", "property": "plasma frequency and Fermi velocity", "method": {"name": "r²SCAN", "program": "The DFT code and BoltzTraP2 26.3.1", "known_error": "In our tests on 28 metals, its plasma frequencies missed the measured ones by 13% in the median and were mostly too high, most of all in the magnets Fe and FeSn, at 1.7 and 2.6 times the measured."}, "notes": ["BoltzTraP2 interpolated the bands from 900 irreducible k-points. The sums over the Fermi surface are at 300 K, without spin–orbit coupling, averaged over magnetic domains. The plasma frequency is Drude's, unscreened. All electrons are taken to have one mean free path λ, which isn't calculated. Correlations that make electrons heavier are left out.", "These are the figures of the magnetic order that is given, and can change much with that order.", "The remaining notes are on the crystal's structure and ground state.", "r²SCAN can give a metal moments that are too large, or that the real one lacks, and can choose the wrong order."], "caution": "Some of these results are doubtful; see the notes after them.", "values": {"plasma_frequency_eV": 0.35, "rms_fermi_velocity_1e5_m_per_s": 1.78, "resistivity_times_mean_free_path_1e-16_ohm_m2": 904, "lowest_plasma_frequency_eV": 0.33, "highest_plasma_frequency_eV": 0.38, "resistivity_times_mean_free_path_along_best_axis_1e-16_ohm_m2": 831, "resistivity_times_mean_free_path_along_worst_axis_1e-16_ohm_m2": 945}, "structure": {"cell": {"a": 3.246, "c": 15.316}, "sites": [["Ag", "2a", 0, 0, 0], ["V", "2c", "1/3", "2/3", 0.25], ["S", "4e", 0, 0, 0.1565]], "relaxed_in": "r²SCAN", "starting_structure": "a calculated one, made by putting other elements into a structure from the Materials Project or the Crystallography Open Database and relaxing it with the learned potential PET-OMat"}, "ground_state": {"method": "r²SCAN", "program": "dft", "energy_above_hull_meV_per_atom": 6, "magnetic_order": "antiferromagnetic"}, "notes_on_the_results": {"notes": ["The plasma frequency is 0.33 eV in the ab plane and 0.38 along c, with a root mean square of 0.35. On their own k-mesh, these sums have 0.025 states per eV and atom at the Fermi level.", "The resistivity times λ is 945 × 10⁻¹⁶ Ω m² in the ab plane and 831 along c, with a harmonic mean of 904.", "In this method it has few carriers, whose number rests on a slight overlap of the bands, so these figures are only rough.", "The remaining notes are on the crystal's structure and ground state.", "Learned potentials relaxed some other structures of this formula and put them higher, and DFT didn't calculate them, so one may still be lower.", "In its magnetic order, a distortion strains the crystal by up to 0.4% and shifts atoms by up to 0.06 Å, which is averaged out in the structure that is given.", "The ground state's bands, in r²SCAN, touch or overlap only slightly, and that functional can close a real gap."]}, "run_times": {"this_property": ["r²SCAN single point with band energies, 8 runs (16 atoms, 512 k-points, spin-polarised): from 32 s (bands at 64 k-points) to 59 s (bands at 320 k-points) on 16 vCPUs (AMD EPYC), summing to 6.2 min.", "BoltzTraP2, band interpolation and Boltzmann transport, 4 runs (16 atoms, 8 bands): from 3 s (360 irreducible k-points) to 7 s (900 irreducible k-points) on 4 vCPUs (Intel Xeon), summing to 18 s.", "Together these used 1.7 vCPU-hours."]}}